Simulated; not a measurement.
{"formula": "TaRe3Be8", "space_group": "P3m1", "property": "Bader charges", "method": {"name": "r²SCAN, with Bader's analysis of the density", "program": "our DFT code", "known_error": "In our tests on over 100 crystals, our DFT code's and VASP's mean charges of an element differed by 0.01 e in the median, and by about 0.3 e at most, in perchlorates, where our DFT code's match a calculation with all the electrons."}, "notes": ["Sites are numbered by element in the order of the structure's list, and are given only where an element's atoms differ by 0.05 e or more.", "A Bader charge is not an oxidation state: in a salt it's usually smaller, and in an alloy it also counts how the atoms share the space.", "Our own script averages the atoms' charges, and gives any maximum of the density on a bond between two like atoms of a non-metal or metalloid to those atoms.", "Electrons between the atoms, as in an electride, count as an atom's unless the density has a maximum there.", "The values leave out spin–orbit coupling."], "caution": "Some of these results are doubtful; see the notes after them.", "structure": {"cell": {"a": 4.402, "c": 7.226}, "sites": [["Ta", "1a", 0, 0, 0], ["Re", "1a", 0, 0, 0.3759], ["Re", "1b", "1/3", "2/3", 0.4996], ["Re", "1b", "1/3", "2/3", 0.8696], ["Be", "1c", "2/3", "1/3", 0.4391], ["Be", "1c", "2/3", "1/3", 0.9338], ["Be", "3d", 0.4968, 0.5032, 0.1926], ["Be", "3d", 0.8358, 0.1642, 0.6823]], "relaxed_in": "r²SCAN", "starting_structure": "a calculated one from the Alexandria database"}, "values": {"mean_charges_e": {"Ta": 0.87, "Re": -3.03, "Be": null}, "charges_of_unlike_sites_e": {"Re1": -3.36, "Re2": -2.13, "Re3": -3.6}, "mean_basin_volumes_Å3": {"Ta": 13.7, "Re": 25.6, "Be": 3.3}, "electrons_outside_the_atoms_per_formula_unit": null}, "ground_state": {"method": "r²SCAN", "program": "our DFT code", "energy_above_hull_meV_per_atom": 3, "magnetic_order": "none"}, "notes_on_the_results": {"notes": ["The density has maxima away from the nuclei, whose 1.23 electrons per formula unit belong to no atom.", "Some are so faint that a small change of the density could remove them. Be has +1.18 e with them and about +1.03 without, so its charge is not settled.", "The basins leave out 4% of the cell, where the density is under 0.001 electrons per bohr³ or belongs to no atom."]}, "run_times": {"this_property": ["Our DFT code, r²SCAN single point with Bader charges (12 atoms, 847 k-points): 70 s on 4 vCPUs (AMD EPYC)."]}}